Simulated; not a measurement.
{"formula": "RbKIn2I4", "space_group": "P2/m", "property": "spin–orbit splittings at the band edges", "method": {"name": "r²SCAN with spin–orbit coupling", "program": "dft", "known_error": "In our tests on 11 semiconductors with no atom heavier than tellurium, r²SCAN's split-off energies were typically 5% under the measured ones (in Carrier and Wei, arXiv:cond-mat/0403409), while its gaps are usually too narrow, and its spin splittings have had only one test against measurement (Sakano et al., arXiv:1205.3005)."}, "notes": ["The bands, and so the gap, were made self-consistent with spin–orbit coupling, with no atom moved.", "The crystal has an inversion, which with time reversal keeps every level twofold, so no band's spins are split.", "Coordinates of k are in the reciprocal axes of the conventional cell.", "The remaining notes are on the crystal's structure and ground state.", "The gap of a halide in r²SCAN+rVV10 is typically 25 to 35% too narrow, by our tests."], "structure": {"cell": {"a": 8.653, "b": 4.973, "c": 8.625, "beta": 109.35}, "sites": [["Rb", "1a", 0, 0, 0], ["K", "1f", 0, 0.5, 0.5], ["In", "1e", 0.5, 0.5, 0], ["In", "1g", 0.5, 0, 0.5], ["I", "2m", 0.255, 0, 0.7464], ["I", "2n", 0.259, 0.5, 0.2584]], "relaxed_in": "r²SCAN+rVV10", "starting_structure": "a calculated one from the Alexandria database"}, "values": {"r²SCAN_gap_without_the_coupling_eV": 2.77, "r²SCAN_gap_with_the_coupling_eV": 2.68, "valence_top_at": "zone-boundary point k = (0.5, 0, 0)", "conduction_bottom_at": "zone-boundary point k = (0.5, 0, 0)", "valence_spin_splitting_meV": 0, "valence_spin_splitting_coefficient_α_eV_Å": 0, "conduction_spin_splitting_meV": 0, "conduction_spin_splitting_coefficient_α_eV_Å": 0}, "ground_state": {"method": "r²SCAN+rVV10", "program": "dft", "energy_above_hull_meV_per_atom": 47, "magnetic_order": "none"}, "notes_on_the_results": {"notes": ["Without the coupling, neither edge is a threefold level that lies clear of the other bands, so no split-off energy is given."]}, "run_times": {"this_property": ["r²SCAN single point, 2 runs (8 atoms): 11 s (32 k-points) and 25 s (120 k-points) on 4 vCPUs (Intel Xeon).", "r²SCAN single point with band energies, 2 runs (8 atoms, 32 k-points): 24 s (bands at 56 k-points) and 32 s (bands at 70 k-points) on 4 vCPUs (Intel Xeon).", "r²SCAN+SOC single point with band energies (8 atoms, 32 k-points, with a search for the band edges over many further k-points): 21 s on 16 vCPUs (Intel Xeon).", "Together these used 12 vCPU-minutes."]}}